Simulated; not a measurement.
{"formula": "CoRhGe2", "space_group": "Pmc2_1", "property": "Bader charges", "method": {"name": "r²SCAN, with Bader's analysis of the density", "program": "our DFT code", "known_error": "In our tests on over 100 crystals, our DFT code's and VASP's mean charges of an element differed by 0.01 e in the median, and by about 0.3 e at most, in perchlorates, where our DFT code's match a calculation with all the electrons."}, "notes": ["Sites are numbered by element in the order of the structure's list, and are given only where an element's atoms differ by 0.05 e or more.", "A Bader charge is not an oxidation state: in a salt it's usually smaller, and in an alloy it also counts how the atoms share the space.", "Our own script averages the atoms' charges, and gives any maximum of the density on a bond between two like atoms of a non-metal or metalloid to those atoms.", "Electrons between the atoms, as in an electride, count as an atom's unless the density has a maximum there.", "The remaining notes are on the crystal's structure and ground state.", "r²SCAN puts the magnetic metals Cr, Fe and Co too low in energy beside many of their compounds, so one that has been made can seem unstable, most of all where that element is among its competing phases.", "r²SCAN can give a metal moments that are too large, or that the real one lacks, and can choose the wrong order."], "values": {"mean_charges_e": {"Co": -0.03, "Rh": -0.42, "Ge": 0.22}, "charges_of_unlike_sites_e": {"Ge1": 0.28, "Ge2": 0.17}, "mean_basin_volumes_Å3": {"Co": 11.9, "Rh": 16.2, "Ge": 14.0}}, "structure": {"cell": {"a": 3.159, "b": 6.344, "c": 5.602}, "sites": [["Co", "2a", 0, 0.0449, 0], ["Rh", "2b", 0.5, 0.4452, 0.0042], ["Ge", "2a", 0, 0.3009, 0.3118], ["Ge", "2b", 0.5, 0.1759, 0.6971]], "relaxed_in": "r²SCAN", "starting_structure": "a calculated one from the Open Quantum Materials Database"}, "ground_state": {"method": "r²SCAN", "program": "our DFT code", "energy_above_hull_meV_per_atom": 25, "magnetic_order": "antiferromagnetic"}, "run_times": {"this_property": ["Our DFT code, r²SCAN single point with Bader charges (16 atoms, 396 k-points, spin-polarised): 66 s on 16 vCPUs (AMD EPYC)."]}}